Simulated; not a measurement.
{"formula": "Sr2Rh4Bi3", "space_group": "Cmce", "property": "optical response and colour of a metal", "method": {"name": "r²SCAN", "program": "dft", "known_error": "In our tests on 21 metals, its reflectance near 633 nm missed the measured one by 4 percentage points in the median, but by 19 to 28 in copper, TiN and AuAl₂, and in an earlier test by 38 in VN."}, "notes": ["The spectrum is that of independent particles, without local fields or spin–orbit coupling. The free electrons' damping isn't calculated, but taken as 0.1 eV. The transitions between bands are smeared by 0.1 eV, and their lifetimes, which would smooth peaks and dips, are left out.", "A reflectance is a flat surface's at normal incidence, and the colour is that of its mirror reflection in daylight. They and ε are means over polarisations. The film is free-standing and has that mean ε, and the sunlight is AM1.5G. The sphere is far smaller than the wavelength, and a value for a range is a mean over photon energy.", "The lowest plasmon is taken as the first energy at which ε₁ rises through zero with an ε₂ under 2, or under 5 if that zero is sharp. The strongest peak of energy loss can lie far higher. Over 8 eV ε₁ often grazes zero, so the plasmon can be many eV wide, and another zero could have counted. Its energy hasn't been tested against measurement."], "structure": {"cell": {"a": 6.412, "b": 16.563, "c": 7.533}, "sites": [["Sr", "8f", 0, 0.1, 0.4183], ["Rh", "8e", 0.25, 0.4259, 0.25], ["Rh", "8f", 0, 0.17, 0.0134], ["Bi", "4a", 0, 0, 0], ["Bi", "8e", 0.25, 0.262, 0.25]], "relaxed_in": "r²SCAN", "starting_structure": "a calculated one from the Alexandria database"}, "values": {"unscreened_plasma_energy_of_free_electrons_eV": 2.76, "least_unscreened_plasma_energy_over_polarisations_eV": 2.43, "polarisation_of_plasmon_and_onset": "along b", "lowest_plasmon_eV": 13.12, "interband_onset_eV": null, "reflectance_percent": {"450 nm": 42, "550 nm": 48, "633 nm": 53, "650 nm": 54}, "permittivity_at_633_nm": {"ε1": -3.0, "ε2": 15}, "interband_ε2": {"0.5 eV": 65, "0.75 eV": 59, "1 eV": 38, "1.25 eV": 30, "1.5 eV": 20, "2 eV": 14, "3 eV": 9.7, "5 eV": 8.3}, "plasmonic_quality_−ε1/ε2_at_633_nm": 0.2, "colour_CIELAB": {"L*": 75, "a*": 2, "b*": 7, "C*": 8}, "sunlight_absorbed_by_an_opaque_piece_percent": 43, "daylight_through_a_10_nm_film_percent": 35, "width_of_hyperbolic_range_eV": 0.0, "absorption_of_a_small_sphere_in_water_um2_per_um3": {"400 to 700 nm": 22, "700 to 1350 nm": 6.1}, "mean_interband_ε2_from_800_to_2500_nm": 41}, "ground_state": {"method": "r²SCAN", "program": "dft", "energy_above_hull_meV_per_atom": 78, "magnetic_order": "none"}, "notes_on_the_results": {"notes": ["The free electrons' plasma energy is 2.76 eV (2.4 along a, 3.3 along b and 2.5 along c). The plasmon is given for light polarised along b, where the crystal conducts best. That polarisation's ε₁ first rises through zero at 2.77 eV, but with an ε₂ of 9.6 that is too damped to count as a plasmon. The lowest zero that is sharp, or has little loss, is the plasmon at 13.12 eV.", "For light polarised along b, the ε₂ of the transitions between bands is already over 1 at 0.3 eV, the lowest energy that is looked at, so no onset is given. A clear window, in which it stays under 1 just above the plasmon, is looked for only where the plasmon lies under 5 eV.", "At 633 nm, depending on the polarisation, it reflects 53% along a, 52% along b and 54% along c, a contrast of 2 points.", "The absorption of a small sphere of it in water has no strong, clear peak between 0.5 and 5 eV, but rises to 53 μm² per μm³ by 5 eV. The sphere's plasmon needs ε₁ near −3.5 and a small ε₂.", "From 0.35 eV to 0.75 eV, ε₁ is negative for one polarisation and positive for another, and that is the widest of several such stretches. But to count as hyperbolic it has to be larger in size than ε₂ in both, and no such range is 0.05 eV wide. Within that stretch it comes nearest at 0.48 eV, where ε is 4.3 + 78i along a, −38 + 65i along b and 17 + 73i along c."]}, "run_times": {"this_property": ["r²SCAN single point with independent-particle optics (18 atoms, 160 k-points, 80-point k-mesh for the optics, 308 bands, k·p interpolation between the k-points): 79 s on 16 vCPUs (Intel Xeon)."]}}